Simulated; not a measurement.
{"formula": "Hg3Se2Br2", "space_group": "C2/m", "property": "relaxed structure and formation energy", "method": {"name": "r²SCAN+rVV10", "program": "dft", "known_error": "On compounds with a large volume per atom in our tests, it missed measured formation enthalpies by 0.06 eV per atom and volumes by 1.7% on average. Its competing phases and elements may have used any of our builds. Put on one zero, their energies agreed within 0.13 meV per atom in nine of ten, but about one magnetic run in fifty ended in another state."}, "notes": ["A learned potential took the relaxation's first steps, and DFT finished it. No distortion of lower symmetry was looked for, except any that an order of spins or orbitals brings, so the crystal may be unstable against one.", "The values with spin–orbit coupling rest on a further run, with no atom moved. All the others leave it out.", "The hull is built from a list of measured and predicted phases of these elements, in the same method. Most of those were relaxed by a learned potential and then loosely by DFT, which in a few left the potential's cell as it was.", "A label such as Hg1 counts that element's sites, in the structure's order.", "The gap in r²SCAN+rVV10 is typically 20 to 30% too narrow, by our tests."], "structure": {"cell": {"a": 17.515, "b": 9.339, "c": 9.889, "beta": 90.53}, "sites": [["Hg", "4e", 0.25, 0.25, 0], ["Hg", "4g", 0, 0.2382, 0], ["Hg", "4i", 0.2262, 0, 0.2842], ["Hg", "4i", 0.4723, 0, 0.7263], ["Hg", "8j", 0.1231, 0.224, 0.7044], ["Se", "8j", 0.0202, 0.232, 0.2535], ["Se", "8j", 0.2334, 0.268, 0.2538], ["Br", "4i", 0.1173, 0, 0.5057], ["Br", "4i", 0.1272, 0, 0.9764], ["Br", "4i", 0.3762, 0, 0.4718], ["Br", "4i", 0.3768, 0, 0.0259]], "relaxed_in": "r²SCAN+rVV10", "before_relaxation": {"source": "a measured one from the Crystallography Open Database", "space_group": "C2/m", "cell": {"a": 17.529, "b": 9.408, "c": 9.775, "beta": 90.49}, "sites": [["Hg", "4e", 0.25, 0.25, 0], ["Hg", "4g", 0, 0.2354, 0], ["Hg", "4i", 0.227, 0, 0.2855], ["Hg", "4i", 0.4751, 0, 0.7295], ["Hg", "8j", 0.124, 0.2236, 0.7012], ["Se", "8j", 0.0182, 0.2355, 0.2549], ["Se", "8j", 0.2347, 0.264, 0.254], ["Br", "4i", 0.1176, 0, 0.51], ["Br", "4i", 0.1259, 0, 0.9776], ["Br", "4i", 0.3757, 0, 0.4783], ["Br", "4i", 0.3769, 0, 0.025]]}}, "values": {"formation_energy_eV_per_atom": -0.441, "energy_above_hull_meV_per_atom": 0, "cohesive_energy_eV_per_atom": 1.95, "band_gap_eV": 1.75, "gap_is_direct": false, "least_direct_gap_eV": 1.85, "density_g_per_cm3": 7.55, "volume_Å3_per_atom": 28.88, "magnetic_order": "none", "formation_energy_with_spin_orbit_eV_per_atom": -0.441, "band_gap_with_spin_orbit_eV": 1.7, "least_direct_gap_with_spin_orbit_eV": 1.81, "dimensions_of_bonding": 3, "is_polar": false, "nearest_neighbours_Å": {"Hg–Se": 2.51, "Hg–Br": 2.87}, "neighbours": {"Hg1, Hg2 and Hg4": "2 Se at 2.51 to 2.54 Å (169 to 180° apart) and 4 Br at 3.01 to 3.59 Å", "Hg3 and Hg5": "2 Se at 2.52 to 2.55 Å (161 to 165° apart), 4 Br at 2.87 to 3.71 Å and 4 Hg at 3.65 to 3.70 Å", "Se1 and Se2": "3 Hg at 2.51 to 2.55 Å", "Br1": "3 Hg (2 at 2.87 and 1 at 2.92 Å)", "Br2": "7 Hg at 3.16 to 3.49 Å", "Br3": "5 Hg at 3.01 to 3.31 Å", "Br4": "9 Hg at 3.23 to 3.71 Å"}, "lowest_mixture_of_other_formulas": [{"formula": "Hg2SeBr2", "space_group": "P2_1/c", "share_of_atoms": 0.714, "formation_energy_eV_per_atom": -0.449, "structure_is_from": "Alexandria"}, {"formula": "HgSe", "space_group": "P3_221", "share_of_atoms": 0.286, "formation_energy_eV_per_atom": -0.254, "structure_is_from": "the Materials Project"}], "energy_above_that_mixture_meV_per_atom": -48}, "measured": ["Measured at an unlisted temperature: a = 17.529 Å, b = 9.408 Å, c = 9.775 Å and β = 90.49° (Journal of Alloys and Compounds 365, 121, 2004; COD 1532891). The relaxed volume is 0.3% larger. In the measured cell, the relaxed fractional coordinates put every atom within 0.07 Å of its measured place.", "Measured: band gap 2.22 eV (direct).", "Measured: density 7.24 g/cm³ (powder).", "Measured: volume 28.79 Å³/atom (diffraction)."], "notes_on_the_results": {"notes": ["Through its 2 Se and 4 Br, each Hg shares faces with 4 Hg, edges with 1 to 4 Hg, and corners with 8 to 12 Hg (Hg–Br–Hg 106 to 171°).", "The formation energy is relative to solid Hg, trigonal Se and solid Br₂.", "The HgSe in the mixture lies 24 meV per atom below its usual form, which is in space group F-43m (COD 9000047).", "Another structure of this formula, one built by analogy with a form of Hg₃Se₂Cl₂, in space group I2_13, lies 1 meV per atom below the crystal, which counts as a tie, and has nearly the same volume.", "The relaxed crystal is itself among the listed phases, one from the Materials Project, and the Materials Project or the COD lists a sample in its space group.", "No moments survive from a start with parallel spins.", "The band gap is indirect, from the zone-boundary point k = (1, 0, 0) to Γ. The least direct gap lies at Γ. Here k is in the reciprocal axes of the conventional cell."]}, "run_times": {"relaxation_and_ground_state": ["r²SCAN+rVV10 single point (28 atoms, 18 k-points, spin-polarised): 13 s on 16 vCPUs (AMD EPYC).", "r²SCAN+rVV10 single point (28 atoms, 9 k-points): 11 s on 4 vCPUs (AMD EPYC).", "r²SCAN+rVV10 relaxation, 2 runs (28 atoms): 19 s (18 k-points, 7 steps) and 48 s (50 k-points, 2 steps) on 16 vCPUs.", "r²SCAN+rVV10 single point with band energies, 2 runs (28 atoms, 18 k-points): 20 s (bands at 10 k-points) and 35 s (bands at 51 k-points) on 16 vCPUs (AMD EPYC).", "r²SCAN+rVV10+SOC single point with band energies (28 atoms, 9 k-points, bands at 10 k-points): 32 s on 16 vCPUs (AMD EPYC).", "Together these used 45 vCPU-minutes."]}}